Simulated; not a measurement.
{"formula": "Sr3Ag2Sb4", "space_group": "C2/m", "property": "plasma frequency and Fermi velocity", "method": {"name": "r²SCAN+rVV10", "program": "The DFT code and BoltzTraP2 26.3.1", "known_error": "In our tests on 28 metals, its plasma frequencies missed the measured ones by 13% in the median and were mostly too high, most of all in the magnets Fe and FeSn, at 1.7 and 2.6 times the measured."}, "notes": ["The sums over the Fermi surface are at 300 K, without spin–orbit coupling. The plasma frequency is Drude's, unscreened. All electrons are taken to have one mean free path λ, which isn't calculated. Correlations that make electrons heavier are left out."], "caution": "Some of these results are doubtful; see the notes after them.", "values": {"plasma_frequency_eV": 1.06, "rms_fermi_velocity_1e5_m_per_s": 4.42, "resistivity_times_mean_free_path_1e-16_ohm_m2": 215, "lowest_plasma_frequency_eV": 0.29, "highest_plasma_frequency_eV": 1.42, "resistivity_times_mean_free_path_along_best_axis_1e-16_ohm_m2": 143, "resistivity_times_mean_free_path_along_worst_axis_1e-16_ohm_m2": null}, "structure": {"cell": {"a": 12.507, "b": 4.751, "c": 9.258, "beta": 107.96}, "sites": [["Sr", "2a", 0, 0, 0], ["Sr", "4i", 0.379, 0, 0.3161], ["Ag", "4i", 0.2984, 0, 0.6322], ["Sb", "4i", 0.0871, 0, 0.3822], ["Sb", "4i", 0.2889, 0, 0.9314]], "relaxed_in": "r²SCAN+rVV10", "starting_structure": "a calculated one from the Alexandria database"}, "ground_state": {"method": "r²SCAN+rVV10", "program": "dft", "energy_above_hull_meV_per_atom": 94, "magnetic_order": "none"}, "notes_on_the_results": {"notes": ["The plasma frequency is 1.42 eV along b, 1.14 at 16° from [10−1] and 0.29 at 2° from [101], with a root mean square of 1.06. On their own k-mesh, these sums have 0.064 states per eV and atom at the Fermi level.", "The resistivity times λ is 143 × 10⁻¹⁶ Ω m² along b, 157 at 17° from [10−1] and 1800 along [101], with a harmonic mean of 215. A product of over 999 isn't given as a value, since it is only rough, and the k-mesh's noise can make it far too low.", "A check of the slopes at some points suggests that the interpolation makes the plasma frequency about 3% too low.", "In this method it has few carriers, whose number rests on a slight overlap of the bands, so these figures are only rough."]}, "run_times": {"this_property": ["r²SCAN+rVV10 single point with band energies, 21 runs (9 atoms, 192 k-points): from 16 s (bands at 216 k-points) to 82 s (bands at 1,326 k-points) on 16 vCPUs, summing to 19 min.", "BoltzTraP2, band interpolation and Boltzmann transport, 4 runs (9 atoms, 5 bands): from 2 s (86 irreducible k-points) to 15 s (1,690 irreducible k-points) on 4 vCPUs (AMD EPYC), summing to 23 s.", "BoltzTraP2, band interpolation and Boltzmann transport, 2 runs (9 atoms, 5 bands): 72 s (5,305 irreducible k-points) and 8.8 min (13,208 irreducible k-points) on 32 vCPUs (Intel Xeon).", "Together these used 10 vCPU-hours."]}}